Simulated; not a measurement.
{"formula": "LiN3", "space_group": "C2/m", "property": "the elastic constants, and the bulk, shear and Young's moduli, in a hybrid", "method": {"name": "small strains in a hybrid, starting from the crystal as relaxed in HSEsol", "program": "dft", "run_in": "HSEsol", "as_run": ["The DFT code strained the relaxed crystal in HSEsol. Its stresses are corrected for a coarse k-mesh by runs of r²SCAN."], "by_quantity": ["bulk modulus: HSEsol, Hill's mean"], "in_general": "The crystal is strained slightly along each independent direction, in the hybrid that relaxed it and its own magnetic order. Each cell's atoms are relaxed on a coarse k-mesh, and r²SCAN's change of stress on a fine one corrects for that, except in a magnetic or correlated insulator, or where a strain nearly closes r²SCAN's gap. The moduli are Hill's means at 0 K. The DFT code relaxes the crystal and each strained cell's atoms, and gives the stresses. Our own scripts combine them and fit the constants."}, "notes": ["The DFT code strained the relaxed crystal in HSEsol. Its stresses are corrected for a coarse k-mesh by runs of r²SCAN."], "caution": "Some of these results are doubtful; see the notes after them.", "structure": {"cell": {"a": 5.49, "b": 3.283, "c": 4.803, "beta": 104.88}, "sites": [["Li", "2a", 0, 0, 0], ["N", "2d", 0, 0.5, 0.5], ["N", "4i", 0.3843, 0, 0.261]], "relaxed_in": "HSEsol", "starting_structure": "a calculated one from the Materials Project"}, "values": {"bulk_modulus_in_GPa": 39, "shear_modulus_in_GPa": 19, "Young's_modulus_in_GPa": 48}, "notes_on_the_results": {"notes": ["Elastic constants in GPa (atoms relaxed under strains of about 1%, x along a and y in the plane of a and b): C₁₁ = 72.7, C₁₂ = 21.3, C₁₃ = 15.7, C₂₂ = 56.9, C₂₃ = 22.2, C₃₃ = 151, C₄₄ = 4.7, C₅₅ = 25.8, C₆₆ = 20.8, C₁₅ = 13.3, C₂₅ = 3.7, C₃₅ = 29.7, C₄₆ = −2.8.", "A polycrystal, by Hill's mean: bulk modulus 38.8 GPa, shear modulus 18.6 GPa, Young's modulus 48.1 GPa, Poisson's ratio 0.29. The crystal is so anisotropic that the mean is only a rough guide, since Reuss's and Voigt's bounds put the shear modulus between 12.2 and 25.0 GPa.", "Held at HSEsol's lattice and not its own, and with its atoms relaxed, r²SCAN gives a bulk modulus of 44.3 GPa and a shear modulus of 15.0 GPa."]}, "run_times": {"this_calculation": ["r²SCAN relaxation in a fixed cell for the elastic constants, 9 runs (4 atoms, 405 k-points): from 5 s (3 steps) to 9 s (5 steps) on 4 vCPUs (AMD EPYC), summing to 60 s.", "HSEsol relaxation in a fixed cell for the elastic constants, 8 runs (4 atoms, 75 k-points): from 13 s (4 steps) to 31 s (3 steps) on 16 vCPUs, summing to 3.0 min.", "r²SCAN single point for the elastic constants, 16 runs (4 atoms): from 2 s (75 k-points) to 5 s (405 k-points) on 4 vCPUs (AMD EPYC), summing to 54 s.", "Together these used 55 vCPU-minutes."]}}